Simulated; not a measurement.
{"formula": "La2FeSn4", "space_group": "Amm2", "property": "orbital make-up of the electronic states", "method": {"name": "r²SCAN, with Löwdin's projections of the states", "program": "our DFT code", "known_error": "In our tests on 61 crystals, our DFT code and VASP agreed within 0.05 eV on a centre and 1 point on a share nine times in ten, but another choice of orbitals often changes a share by 10 to 60% of itself, and typically moves a centre by 0.1 eV, or by 0.3 for an early metal's d and 0.7 for a metal's p."}, "notes": ["Our DFT code projects the states on free atoms' orbitals, made orthogonal by Löwdin's method, and our own script averages over energy, so counts and shares are approximate.", "A shell's centre is the mean energy of the middle 80% of its filled states, over all its element's atoms, and its marks are the means around their 10% and 90% points. Its count includes its share of the bonds, so a formally empty shell has one too.", "Energies are from the Fermi level, and states are counted down to −12 eV, or −17 for La 5d, Sn 5s and Sn 5p. A shell may have gaps between its marks, so its centre is a mean and needn't be a level. Weight in a distant band can pull a mark far out, and the centre too.", "Densities of states are of both spins, and are converged to about 5%, except beside narrow peaks and in dips. Those at the Fermi level are averaged over about 0.1 eV, so beside a steep edge they take in its tail.", "The rest of the states lies in shells that aren't named, such as most elements' outer s, or in no orbital, as between the atoms. Most metals' empty p shells aren't projected on, so their neighbours' counts and shares take in part of that weight.", "The d shell of La is wide enough to take in part of the neighbours' states, so its weight in the filled states and at the Fermi level can be too high.", "The f shell of La is empty in the free atom, so its count is mixed in from other states, and its weight in the filled states and at the Fermi level depends much on the projection.", "These states are calculated without spin–orbit coupling, which would split Sn 5p.", "The remaining notes are on the crystal's structure and ground state.", "r²SCAN puts the magnetic metals Cr, Fe and Co too low in energy beside many of their compounds, so one that has been made can seem unstable, most of all where that element is among its competing phases.", "r²SCAN can give a metal moments that are too large, or that the real one lacks, and can choose the wrong order."], "structure": {"cell": {"a": 4.614, "b": 4.668, "c": 17.598}, "sites": [["La", "2a", 0, 0, 0], ["La", "2b", 0.5, 0, 0.2095], ["Fe", "2a", 0, 0, 0.7991], ["Sn", "2a", 0, 0, 0.3638], ["Sn", "2a", 0, 0, 0.6527], ["Sn", "2b", 0.5, 0, 0.5463], ["Sn", "2b", 0.5, 0, 0.8619]], "relaxed_in": "r²SCAN", "starting_structure": "a calculated one from the Materials Project"}, "values": {"filled_shells": {"La 5d": {"electrons_per_atom": 2.2, "centre_eV": -2.13, "lower_mark_eV": -7.0, "upper_mark_eV": -0.4}, "La 4f": {"electrons_per_atom": 0.1, "centre_eV": -1.38, "lower_mark_eV": -4.6, "upper_mark_eV": -0.2}, "Fe 3d": {"electrons_per_atom": 6.7, "centre_eV": -2.8, "lower_mark_eV": -4.1, "upper_mark_eV": -0.8}, "Sn 5s": {"electrons_per_atom": 1.4, "centre_eV": -7.37, "lower_mark_eV": -9.1, "upper_mark_eV": -3.8}, "Sn 5p": {"electrons_per_atom": 2.7, "centre_eV": -2.39, "lower_mark_eV": -5.8, "upper_mark_eV": -0.8}}, "states_at_the_fermi_level_per_eV_per_atom": 0.44, "mean_states_per_eV_per_atom_in_ranges_from_the_fermi_level": {"−1.5 to 0 eV": 0.68, "−0.3 to 0 eV": 0.46, "0 to 0.3 eV": 0.45, "0 to 1.5 eV": 0.66}, "shares_at_the_fermi_level_percent": {"La 5d": 30, "Fe 3d": 29, "Sn 5p": 28, "La 4f": 5, "Sn 5s": 4, "the rest": 4}, "states_at_the_fermi_level_per_eV_per_atom_of_its_element": {"La 5d": 0.47, "La 4f": 0.076, "Fe 3d": 0.91, "Sn 5s": 0.028, "Sn 5p": 0.22}}, "ground_state": {"method": "r²SCAN", "program": "our DFT code", "energy_above_hull_meV_per_atom": 47, "magnetic_order": "antiferromagnetic"}, "notes_on_the_results": {"notes": ["Within 1.5 eV of the Fermi level the density of states, per eV and atom and averaged over about 0.1 eV, is highest (1.18) at the lower end of that range. Within 1.5 eV of the Fermi level it is lowest (0.43) at +0.10 eV."]}, "run_times": {"this_property": ["Our DFT code, r²SCAN single point with density of states (14 atoms, 128 k-points, 896-point k-mesh for the density of states, spin-polarised): 3.6 min on 16 vCPUs (AMD EPYC)."]}}